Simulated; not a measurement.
{"formula": "CaFeSnF6", "space_group": "P4_2nm", "property": "infrared spectrum", "method": {"name": "r²SCAN+U (U = 2.5 eV on Fe), from the harmonic vibrations at Γ and the Born charges, with those charges from Berry phases, and with the electronic permittivity in HSE06", "program": "dft", "known_error": "In our tests of r²SCAN on 200 measured infrared and Raman lines of 41 crystals, half of the frequencies were within 1.6% and nine in ten within 7%, soft ones worst, but no intensity was compared with a measurement; none of those tests was on a magnet."}, "notes": ["By symmetry, the optical modes are 3B1 + 9B2, seen in Raman spectra alone; 8A1 + 14E, seen in both Raman and infrared spectra; and 3A2, seen in neither.", "Only a few kinds of bond are examined in naming a mode's motion, so it may also stretch others.", "The lines are at their harmonic, transverse frequencies, and a negative one is imaginary. Stability away from Γ wasn't calculated. Intensities are areas, averaged over directions and for a mole of the formula as it's written. A relative one has the largest as 100, and is null where symmetry forbids the line. Brackets give the direction of the field that is absorbed. Only the main shares of the kinetic energy are given.", "The values leave out spin–orbit coupling.", "The remaining notes are on the crystal's structure and ground state.", "In our tests on five chlorides and bromides, the gap in r²SCAN with a U was up to 1.5 eV too narrow. We have tested no fluoride, whose gap may be several eV too narrow.", "r²SCAN+U can choose the wrong magnetic order, or give one to a crystal that really has none."], "caution": "Some of these results are doubtful; see the notes after them.", "structure": {"cell": {"a": 5.165, "c": 10.591}, "sites": [["Ca", "2a", 0, 0, 0], ["Fe", "2a", 0, 0, 0.3359], ["Sn", "2a", 0, 0, 0.664], ["F", "4c", 0.179, 0.179, 0.1745], ["F", "4c", 0.1874, 0.1874, 0.5014], ["F", "4c", 0.2331, 0.2331, 0.8604]], "relaxed_in": "r²SCAN+U (U = 2.5 eV on Fe)", "starting_structure": "a calculated one from the Alexandria database"}, "values": {"infrared_active_lines": 22, "strongest_line_cm-1": null, "as_calculated_for_the_unstable_structure": {"strongest_line_cm-1": 322, "its_intensity_km_per_mol": 511, "total_intensity_km_per_mol": 2902, "highest_polar_longitudinal_frequency_cm-1": 512, "lines": [{"frequency_cm-1": -46, "symmetry": "E (⊥ c)", "relative_intensity": 0, "raman_active": true, "kinetic_energy": "F 70%, Sn 26%"}, {"frequency_cm-1": 35, "symmetry": "B1", "relative_intensity": null, "raman_active": true, "kinetic_energy": "F 100%"}, {"frequency_cm-1": 61, "symmetry": "E (⊥ c)", "relative_intensity": 3, "raman_active": true, "kinetic_energy": "F 41%, Sn 36%, Ca 16%"}, {"frequency_cm-1": 80, "symmetry": "A2", "relative_intensity": null, "raman_active": false, "kinetic_energy": "F 100%"}, {"frequency_cm-1": 86, "symmetry": "E (⊥ c)", "relative_intensity": 2, "raman_active": true, "kinetic_energy": "F 57%, Fe 27%, Sn 15%"}, {"frequency_cm-1": 88, "symmetry": "B2", "relative_intensity": null, "raman_active": true, "kinetic_energy": "Sn 68%, F 16%"}, {"frequency_cm-1": 94, "symmetry": "A2", "relative_intensity": null, "raman_active": false, "kinetic_energy": "F 100%"}, {"frequency_cm-1": 94, "symmetry": "E (⊥ c)", "relative_intensity": 0, "raman_active": true, "kinetic_energy": "F 74%, Sn 16%"}, {"frequency_cm-1": 120, "symmetry": "E (⊥ c)", "relative_intensity": 93, "raman_active": true, "kinetic_energy": "F 47%, Sn 42%"}, {"frequency_cm-1": 131, "symmetry": "B1", "relative_intensity": null, "raman_active": true, "kinetic_energy": "F 100%"}, {"frequency_cm-1": 135, "symmetry": "E (⊥ c)", "relative_intensity": 1, "raman_active": true, "kinetic_energy": "F 67%, Fe 16%"}, {"frequency_cm-1": 138, "symmetry": "A1 (∥ c)", "relative_intensity": 83, "raman_active": true, "kinetic_energy": "F 63%, Sn 36%"}, {"frequency_cm-1": 160, "symmetry": "B2", "relative_intensity": null, "raman_active": true, "kinetic_energy": "F 41%, Ca 31%"}, {"frequency_cm-1": 162, "symmetry": "A1 (∥ c)", "relative_intensity": 25, "raman_active": true, "kinetic_energy": "F 47%, Fe 20%, Sn 20%"}, {"frequency_cm-1": 176, "symmetry": "E (⊥ c)", "relative_intensity": 74, "raman_active": true, "kinetic_energy": "F 54%, Fe 24%, Ca 16%"}, {"frequency_cm-1": 177, "symmetry": "B2", "relative_intensity": null, "raman_active": true, "kinetic_energy": "F 51%, Fe 43%"}, {"frequency_cm-1": 189, "symmetry": "E (⊥ c)", "relative_intensity": 6, "raman_active": true, "kinetic_energy": "F 79%"}, {"frequency_cm-1": 191, "symmetry": "B1", "relative_intensity": null, "raman_active": true, "kinetic_energy": "F 100%"}, {"frequency_cm-1": 199, "symmetry": "A2", "relative_intensity": null, "raman_active": false, "kinetic_energy": "F 100%"}, {"frequency_cm-1": 206, "symmetry": "E (⊥ c)", "relative_intensity": 1, "raman_active": true, "kinetic_energy": "F 59%, Ca 22%"}, {"frequency_cm-1": 245, "symmetry": "E (⊥ c)", "relative_intensity": 0, "raman_active": true, "kinetic_energy": "F 54%, Fe 22%, Ca 20%"}, {"frequency_cm-1": 245, "symmetry": "A1 (∥ c)", "relative_intensity": 1, "raman_active": true, "kinetic_energy": "Fe 59%, Ca 28%"}, {"frequency_cm-1": 254, "symmetry": "E (⊥ c)", "relative_intensity": 1, "raman_active": true, "kinetic_energy": "F 65%, Ca 21%"}, {"frequency_cm-1": 255, "symmetry": "B2", "relative_intensity": null, "raman_active": true, "kinetic_energy": "F 62%, Ca 34%"}, {"frequency_cm-1": 289, "symmetry": "E (⊥ c)", "relative_intensity": 4, "raman_active": true, "kinetic_energy": "F 47%, Ca 43%"}, {"frequency_cm-1": 291, "symmetry": "A1 (∥ c)", "relative_intensity": 11, "raman_active": true, "kinetic_energy": "F 96%", "motion": "stretches Fe–F"}, {"frequency_cm-1": 299, "symmetry": "B2", "relative_intensity": null, "raman_active": true, "kinetic_energy": "F 97%", "motion": "stretches Fe–F"}, {"frequency_cm-1": 305, "symmetry": "A1 (∥ c)", "relative_intensity": 55, "raman_active": true, "kinetic_energy": "F 60%, Ca 37%", "motion": "stretches Fe–F"}, {"frequency_cm-1": 322, "symmetry": "E (⊥ c)", "relative_intensity": 100, "raman_active": true, "kinetic_energy": "F 79%, Ca 18%"}, {"frequency_cm-1": 333, "symmetry": "B2", "relative_intensity": null, "raman_active": true, "kinetic_energy": "F 86%"}, {"frequency_cm-1": 339, "symmetry": "A1 (∥ c)", "relative_intensity": 2, "raman_active": true, "kinetic_energy": "F 92%"}, {"frequency_cm-1": 372, "symmetry": "B2", "relative_intensity": null, "raman_active": true, "kinetic_energy": "F 80%", "motion": "stretches Fe–F"}, {"frequency_cm-1": 399, "symmetry": "A1 (∥ c)", "relative_intensity": 13, "raman_active": true, "kinetic_energy": "F 97%"}, {"frequency_cm-1": 442, "symmetry": "E (⊥ c)", "relative_intensity": 88, "raman_active": true, "kinetic_energy": "F 72%, Fe 26%", "motion": "stretches Fe–F"}, {"frequency_cm-1": 445, "symmetry": "A1 (∥ c)", "relative_intensity": 4, "raman_active": true, "kinetic_energy": "F 98%", "motion": "stretches Fe–F"}, {"frequency_cm-1": 447, "symmetry": "B2", "relative_intensity": null, "raman_active": true, "kinetic_energy": "F 85%"}, {"frequency_cm-1": 467, "symmetry": "B2", "relative_intensity": null, "raman_active": true, "kinetic_energy": "F 83%", "motion": "stretches Fe–F"}]}}, "ground_state": {"method": "r²SCAN+U", "program": "dft", "energy_above_hull_meV_per_atom": 102, "magnetic_order": "ferromagnetic", "kind_of_order_is_decided_in_this_method": false}, "notes_on_the_results": {"notes": ["Those differ slightly, which adds to the error of any difference between the runs, and can by itself fail a check.", "The field's k-mesh was a little too coarse. So HSE06's response is corrected by half of the change that PBEsol+U shows from that mesh to a converged one, since HSE06's electronic permittivity changed by about that share in our tests. Uncorrected, the mean electronic permittivity is 2.49. In our tests HSE06's electronic permittivity was 5% below the measured one in MnO, and 7 to 25% below PBEsol+U's in four oxides.", "The second strongest line, at 120 cm⁻¹, is 93% as strong as the strongest, so a small error could make them change places. No line or strength counts as a value, since the structure is unstable.", "The Born charges, as means over directions and each element's atoms, are 2.49 for Ca, 2.33 for Fe, 2.96 for Sn and −1.30 for F. A line's dipole needn't follow from the mean Born charges, since their principal values run from 1.79 to 2.74 for Fe, from 2.34 to 3.35 for Sn and from −2.31 to −0.57 for F.", "An imaginary frequency means that in r²SCAN+U the crystal would distort along that vibration. Moving the atoms along the vibration at 46i cm⁻¹ would lower the space group to Cm or Pc, or further, depending on how its components are combined.", "The remaining notes are on the crystal's structure and ground state.", "The magnetic order is undecided, since the lowest states are too close to rank with confidence."]}, "run_times": {"this_property": ["r²SCAN+U finite-difference Γ-point phonons with their ground state (18 atoms, 75 k-points, spin-polarised): 2.7 min on 16 vCPUs (AMD EPYC).", "r²SCAN+U single point with Berry-phase polarisation, 7 runs (18 atoms, 75 k-points, spin-polarised): 29 to 42 s each on 4 vCPUs (Intel Xeon), summing to 4.6 min.", "r²SCAN+U single point with Berry-phase polarisation, 15 runs (18 atoms, 75 k-points, spin-polarised): 11 to 51 s each on 16 vCPUs, summing to 7.3 min.", "HSE06 single point (18 atoms, 8 k-points, spin-polarised): 83 s on 16 vCPUs (Intel Xeon).", "HSE06 DFPT permittivity and Born charges with their ground state (18 atoms, 8 k-points, spin-polarised): 9.3 min on 16 vCPUs (Intel Xeon).", "PBEsol+U single point, 5 runs (18 atoms, spin-polarised): from 7 s (16 k-points, light settings) to 36 s (128 k-points) on 4 vCPUs (Intel Xeon), summing to 84 s.", "PBEsol+U search for the lowest filling of the orbitals, 2 runs (18 atoms, 8 k-points, spin-polarised, light settings): 6 to 41 s each on 4 vCPUs (Intel Xeon).", "PBEsol+U single point with band energies, 3 runs (18 atoms, 128 k-points, spin-polarised): from 8 s (bands at 22 k-points) to 32 s (bands at 20 k-points) on 16 vCPUs, summing to 60 s.", "PBEsol+U DFPT permittivity and Born charges with their ground state (18 atoms, 8 k-points, spin-polarised): 2.4 min on 4 vCPUs (Intel Xeon).", "PBEsol+U DFPT permittivity and Born charges with their ground state (18 atoms, 75 k-points, further k-points of its own for the field's response, spin-polarised): 23 s on 16 vCPUs (AMD EPYC).", "Together these used 6.5 vCPU-hours."]}}